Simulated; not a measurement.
{"formula": "In3HfF9", "space_group": "Cc", "property": "Bader charges", "method": {"name": "r²SCAN, with Bader's analysis of the density", "program": "our DFT code", "known_error": "In our tests on over 100 crystals, our DFT code's and VASP's mean charges of an element differed by 0.01 e in the median, and by about 0.3 e at most, in perchlorates, where our DFT code's match a calculation with all the electrons."}, "notes": ["Sites are numbered by element in the order of the structure's list, and are given only where an element's atoms differ by 0.05 e or more.", "A Bader charge is not an oxidation state: in a salt it's usually smaller, and in an alloy it also counts how the atoms share the space.", "Our own script averages the atoms' charges, and gives any maximum of the density on a bond between two like atoms of a non-metal or metalloid to those atoms.", "The values leave out spin–orbit coupling.", "The remaining notes are on the crystal's structure and ground state.", "The gap of a halide in r²SCAN is typically 25 to 35% too narrow, by our tests."], "structure": {"cell": {"a": 14.493, "b": 6.651, "c": 10.814, "beta": 108.64}, "sites": [["In", "4a", 0, 0.0017, 0], ["In", "4a", 0.0205, 0.4122, 0.9563], ["In", "4a", 0.1367, 0.131, 0.3844], ["Hf", "4a", 0.3054, 0.3195, 0.1656], ["F", "4a", 0.0712, 0.0225, 0.7023], ["F", "4a", 0.0914, 0.4443, 0.3397], ["F", "4a", 0.1798, 0.4718, 0.1014], ["F", "4a", 0.2459, 0.1969, 0.2976], ["F", "4a", 0.2527, 0.1281, 0.0203], ["F", "4a", 0.3687, 0.49, 0.0627], ["F", "4a", 0.3745, 0.4899, 0.8113], ["F", "4a", 0.4107, 0.1217, 0.2461], ["F", "4a", 0.4668, 0.1856, 0.9983]], "relaxed_in": "r²SCAN", "starting_structure": "a calculated one from the Alexandria database"}, "values": {"mean_charges_e": {"In": 1.33, "Hf": 2.92, "F": -0.77}, "charges_of_unlike_sites_e": {"In1": 1.43, "In2": 1.3, "In3": 1.26}, "mean_basin_volumes_Å3": {"In": 20.9, "Hf": 9.9, "F": 16.7}}, "ground_state": {"method": "r²SCAN", "program": "our DFT code", "energy_above_hull_meV_per_atom": 68, "magnetic_order": "none"}, "notes_on_the_results": {"notes": ["The basins leave out 10% of the cell, where the density is under 0.001 electrons per bohr³."]}, "run_times": {"this_property": ["Our DFT code, r²SCAN single point with Bader charges (26 atoms, 96 k-points): 32 s on 16 vCPUs (AMD EPYC)."]}}